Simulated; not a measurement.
{"formula": "LaCu5Ga7", "space_group": "Imm2", "property": "orbital make-up of the electronic states", "method": {"name": "r²SCAN, with Löwdin's projections of the states", "program": "our DFT code", "known_error": "In our tests on 61 crystals, our DFT code and VASP agreed within 0.05 eV on a centre and 1 point on a share nine times in ten, but another choice of orbitals often changes a share by 10 to 60% of itself, and typically moves a centre by 0.1 eV, or by 0.3 for an early metal's d and 0.7 for a metal's p."}, "notes": ["Our DFT code projects the states on free atoms' orbitals, made orthogonal by Löwdin's method, and our own script averages over energy, so counts and shares are approximate.", "A shell's centre is the mean energy of the middle 80% of its filled states, over all its element's atoms, and its marks are the means around their 10% and 90% points. Its count includes its share of the bonds, so a formally empty shell has one too.", "Energies are from the Fermi level, and states are counted down to −12 eV, or −17 for La 5d, Ga 4s and Ga 4p. A shell may have gaps between its marks, so its centre is a mean and needn't be a level. Weight in a distant band can pull a mark far out, and the centre too.", "Densities of states are of both spins, and are converged to about 5%, except beside narrow peaks and in dips. Those at the Fermi level are averaged over about 0.1 eV, so beside a steep edge they take in its tail.", "The rest of the states lies in shells that aren't named, such as most elements' outer s, or in no orbital, as between the atoms. Most metals' empty p shells aren't projected on, so their neighbours' counts and shares take in part of that weight.", "The d shell of La is wide enough to take in part of the neighbours' states, so its weight in the filled states and at the Fermi level can be too high.", "The f shell of La is empty in the free atom, so its count is mixed in from other states, and its weight in the filled states and at the Fermi level depends much on the projection."], "values": {"filled_shells": {"La 5d": {"electrons_per_atom": 2.6, "centre_eV": -2.93, "lower_mark_eV": -7.4, "upper_mark_eV": -0.6}, "La 4f": {"electrons_per_atom": 0.2, "centre_eV": -2.0, "lower_mark_eV": -5.3, "upper_mark_eV": -0.2}, "Cu 3d": {"electrons_per_atom": 9.7, "centre_eV": -3.63, "lower_mark_eV": -4.7, "upper_mark_eV": -2.5}, "Ga 4s": {"electrons_per_atom": 1.1, "centre_eV": -6.64, "lower_mark_eV": -10.4, "upper_mark_eV": -1.8}, "Ga 4p": {"electrons_per_atom": 2.2, "centre_eV": -4.07, "lower_mark_eV": -8.9, "upper_mark_eV": -0.9}}, "states_at_the_fermi_level_per_eV_per_atom": 0.25, "mean_states_per_eV_per_atom_in_ranges_from_the_fermi_level": {"−1.5 to 0 eV": 0.32, "−0.3 to 0 eV": 0.27, "0 to 0.3 eV": 0.25, "0 to 1.5 eV": 0.31}, "shares_at_the_fermi_level_percent": {"Ga 4p": 46, "La 5d": 14, "Ga 4s": 14, "Cu 3d": 13, "La 4f": 3, "the rest": 10}, "states_at_the_fermi_level_per_eV_per_atom_of_its_element": {"La 5d": 0.46, "La 4f": 0.099, "Cu 3d": 0.08, "Ga 4s": 0.065, "Ga 4p": 0.21}}, "structure": {"cell": {"a": 5.177, "b": 8.83, "c": 8.691}, "sites": [["La", "2a", 0, 0, 0], ["Cu", "2b", 0, 0.5, 0.2697], ["Cu", "8e", 0.2478, 0.2502, 0.7482], ["Ga", "2a", 0, 0, 0.3526], ["Ga", "2a", 0, 0, 0.6508], ["Ga", "2b", 0, 0.5, 0.7323], ["Ga", "4d", 0, 0.2874, 0.4921], ["Ga", "4d", 0, 0.3501, 0.0098]], "relaxed_in": "r²SCAN", "starting_structure": "a calculated one from the Alexandria database"}, "ground_state": {"method": "r²SCAN", "program": "our DFT code", "energy_above_hull_meV_per_atom": 46, "magnetic_order": "none"}, "notes_on_the_results": {"notes": ["Within 1.5 eV of the Fermi level the density of states, per eV and atom and averaged over about 0.1 eV, is highest (0.59) at the lower end of that range. Within 1.5 eV of the Fermi level it is lowest (0.24) at −0.60 eV."]}, "run_times": {"this_property": ["Our DFT code, r²SCAN single point with density of states (13 atoms, 8×8×8 k-mesh, 15×15×15 k-mesh for the density of states): 2.4 min on 16 vCPUs (AMD EPYC)."]}}